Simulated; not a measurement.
{"series": "on several surfaces: Sn(OMe)₄ monomer binds at X–H and loses OMe as MeOH", "what_changes": "the surface", "about": "These values are gathered from the members' own records, and the series may have further members that aren't given here. A pair of members is compared in the methods that have both. The methods disagree on it if two put it in opposite orders, each by more than any stated margin, and it's otherwise too close to tell if one is within that margin. Signs are counted likewise. A percentage is null where the mean size is within the margin. Agreement between methods doesn't show that they're right.", "quantities": [{"quantity": "the barrier from the lowest earlier minimum on the surface to the saddle, in eV", "methods_and_checks": [{"for": ["amorphous InGaZnO₄ with 6.9 OH per nm²", "hydroxylated α-Al₂O₃(0001), with 15.3 bridging OH per nm²"], "about": "Plane-wave PAW DFT on slabs in VASP 6.6.1, with no zero-point terms. A learned potential proposed the structures, r²SCAN+rVV10 converged them, and any other method is a single point on those. This sort of step missed our check against measurements. Against 4 measured apparent activation energies, of silanes with silica's OH and of water with Al–CH₃, with zero-point terms added, r²SCAN+rVV10 was off by 0.27 eV on average (31% of their mean size), and too low in 2. On the same structures the error was 0.26 eV (30%) in HSE06-D3(BJ), 0.28 eV (33%) in rev-vdW-DF2, 0.48 eV (56%) in RPBE. Of 5 differences over 0.3 eV between those cases, r²SCAN+rVV10 had the right sign in 3, and was off by 0.45 eV (55%) on average. One reference was measured in supercritical CO₂, and one is our slope through two measured rates. No barrier of a metal precursor, or on a nitride, was checked. As a rough test of energies, one molecule's ligand exchanges in r²SCAN+rVV10 released this share of a whole cycle's measured heat, which includes the film's condensation: 72% for Al₂O₃. These checks, and any counts of repeated searches, are from calculations in our DFT code, another code. On our DFT code's structures for 81 cases, VASP's barriers and energies differed from that code's by a mean 0.016 eV in r²SCAN+rVV10 (1.4% of their mean size), by 0.009 eV or less in HSE06-D3(BJ) and RPBE (under 1%), and by 0.031 eV in rev-vdW-DF2 (3%). In the 38 quickest of 64 cases that were repeated whole, r²SCAN+rVV10's values differed by a median 0.013 eV (1%). But three of those searches ended with another path or site, and had values up to fourfold, or 1.5 eV, apart. RPBE has no dispersion term, so can put a state that dispersion binds, as it does a large adsorbed molecule, far too high. The methods' agreement is therefore also counted without it."}, {"for": ["α-cristobalite SiO₂(101) with 4.9 single silanols per nm²", "β-Si₃N₄(0001) with 6.0 NH₂ and 6.0 NH per nm²"], "about": "Plane-wave PAW DFT on slabs in VASP 6.6.1, with no zero-point terms. A learned potential proposed the structures, r²SCAN+rVV10 converged them, and any other method is a single point on those. This sort of step missed our check against measurements. Against 4 measured apparent activation energies, of silanes with silica's OH and of water with Al–CH₃, with zero-point terms added, r²SCAN+rVV10 was off by 0.27 eV on average (31% of their mean size), and too low in 2. On the same structures the error was 0.26 eV (30%) in HSE06-D3(BJ), 0.28 eV (33%) in rev-vdW-DF2, 0.48 eV (56%) in RPBE. Of 5 differences over 0.3 eV between those cases, r²SCAN+rVV10 had the right sign in 3, and was off by 0.45 eV (55%) on average. One reference was measured in supercritical CO₂, and one is our slope through two measured rates. No barrier of a metal precursor, or on a nitride, was checked. As a rough test of energies, one molecule's ligand exchanges in r²SCAN+rVV10 released this share of a whole cycle's measured heat, which includes the film's condensation: 72% for Al₂O₃. These checks, and any counts of repeated searches, are from calculations in our DFT code, another code. On our DFT code's structures for 81 cases, VASP's barriers and energies differed from that code's by a mean 0.016 eV in r²SCAN+rVV10 (1.4% of their mean size), by 0.009 eV or less in HSE06-D3(BJ) and RPBE (under 1%), and by 0.031 eV in rev-vdW-DF2 (3%). In the 38 quickest of 64 cases that were repeated whole, r²SCAN+rVV10's values differed by a median 0.013 eV (1%). But three of those searches ended with another path or site, and had values up to fourfold, or 1.5 eV, apart. RPBE has no dispersion term, so can put a state that dispersion binds, as it does a large adsorbed molecule, far too high. The methods' agreement is therefore also counted without it. A value “on a cluster” is a hybrid's on the slab, corrected to the named method on a cluster that is cut from it, and so isn't independent of that hybrid's."}], "members": [{"member": "amorphous InGaZnO₄ with 6.9 OH per nm²", "note": "It lies at whichever site of one amorphous patch its own search chose, so a difference from another member can be that of their sites.", "r²SCAN+rVV10": 0.5, "HSE06-D3(BJ)": 0.56, "rev-vdW-DF2": 0.45, "RPBE": 0.67}, {"member": "hydroxylated α-Al₂O₃(0001), with 15.3 bridging OH per nm²", "note": "Its own record lists a doubt. Its largest rise ends at a product far above its lowest.", "r²SCAN+rVV10": 0.31, "HSE06-D3(BJ)": 0.35, "rev-vdW-DF2": 0.23, "RPBE": 0.33}, {"member": "α-cristobalite SiO₂(101) with 4.9 single silanols per nm²", "r²SCAN+rVV10": 0.4, "HSE06-D3(BJ)": 0.42, "rev-vdW-DF2": 0.36, "RPBE": 0.28, "ωB97M-V on a cluster": 0.5}, {"member": "β-Si₃N₄(0001) with 6.0 NH₂ and 6.0 NH per nm²", "r²SCAN+rVV10": 0.68, "HSE06-D3(BJ)": 0.66, "rev-vdW-DF2": 0.59, "RPBE": 0.58, "ωB97M-V on a cluster": 0.76}], "agreement": {"margin": 0.03, "all methods but RPBE and ωB97M-V on a cluster": {"on_each_member's_sign": {"agree": 4, "disagree": 0}, "on_each_pair's_order": {"agree": 6, "disagree": 0}}, "all methods": {"on_each_member's_sign": {"agree": 4, "disagree": 0}, "on_each_pair's_order": {"agree": 4, "disagree": 2}}, "HSE06-D3(BJ) against r²SCAN+rVV10": {"on_each_member's_sign": {"agree": 4, "disagree": 0}, "on_each_pair's_order": {"agree": 6, "disagree": 0}, "mean_difference": 0.025, "mean_absolute_difference_as_percent_of_the_mean_size": 7.4, "mean_absolute_difference_in_changes_between_members_as_percent_of_their_mean_size": 21.5}, "rev-vdW-DF2 against r²SCAN+rVV10": {"on_each_member's_sign": {"agree": 4, "disagree": 0}, "on_each_pair's_order": {"agree": 6, "disagree": 0}, "mean_difference": -0.065, "mean_absolute_difference_as_percent_of_the_mean_size": 13.8, "mean_absolute_difference_in_changes_between_members_as_percent_of_their_mean_size": 14.9}, "RPBE against r²SCAN+rVV10": {"on_each_member's_sign": {"agree": 4, "disagree": 0}, "on_each_pair's_order": {"agree": 4, "disagree": 2}, "mean_difference": -0.0075, "mean_absolute_difference_as_percent_of_the_mean_size": 21.7, "mean_absolute_difference_in_changes_between_members_as_percent_of_their_mean_size": 81.8}, "ωB97M-V on a cluster against r²SCAN+rVV10": {"on_each_member's_sign": {"agree": 2, "disagree": 0}, "on_each_pair's_order": {"agree": 1, "disagree": 0}, "mean_difference": 0.09, "mean_absolute_difference_as_percent_of_the_mean_size": 16.7, "mean_absolute_difference_in_changes_between_members_as_percent_of_their_mean_size": 7.1}}}, {"quantity": "the largest rise on the whole way from the reactants to the products, any desorption included, in eV", "methods_and_checks": [{"for": ["amorphous InGaZnO₄ with 6.9 OH per nm²", "hydroxylated α-Al₂O₃(0001), with 15.3 bridging OH per nm²"], "about": "Plane-wave PAW DFT on slabs in VASP 6.6.1, with no zero-point terms. A learned potential proposed the structures, r²SCAN+rVV10 converged them, and any other method is a single point on those. This sort of step missed our check against measurements. Against 4 measured apparent activation energies, of silanes with silica's OH and of water with Al–CH₃, with zero-point terms added, r²SCAN+rVV10 was off by 0.27 eV on average (31% of their mean size), and too low in 2. On the same structures the error was 0.26 eV (30%) in HSE06-D3(BJ), 0.28 eV (33%) in rev-vdW-DF2, 0.48 eV (56%) in RPBE. Of 5 differences over 0.3 eV between those cases, r²SCAN+rVV10 had the right sign in 3, and was off by 0.45 eV (55%) on average. One reference was measured in supercritical CO₂, and one is our slope through two measured rates. No barrier of a metal precursor, or on a nitride, was checked. As a rough test of energies, one molecule's ligand exchanges in r²SCAN+rVV10 released this share of a whole cycle's measured heat, which includes the film's condensation: 72% for Al₂O₃. These checks, and any counts of repeated searches, are from calculations in our DFT code, another code. On our DFT code's structures for 81 cases, VASP's barriers and energies differed from that code's by a mean 0.016 eV in r²SCAN+rVV10 (1.4% of their mean size), by 0.009 eV or less in HSE06-D3(BJ) and RPBE (under 1%), and by 0.031 eV in rev-vdW-DF2 (3%). In the 38 quickest of 64 cases that were repeated whole, r²SCAN+rVV10's values differed by a median 0.013 eV (1%). But three of those searches ended with another path or site, and had values up to fourfold, or 1.5 eV, apart. RPBE has no dispersion term, so can put a state that dispersion binds, as it does a large adsorbed molecule, far too high. The methods' agreement is therefore also counted without it."}, {"for": ["α-cristobalite SiO₂(101) with 4.9 single silanols per nm²", "β-Si₃N₄(0001) with 6.0 NH₂ and 6.0 NH per nm²"], "about": "Plane-wave PAW DFT on slabs in VASP 6.6.1, with no zero-point terms. A learned potential proposed the structures, r²SCAN+rVV10 converged them, and any other method is a single point on those. This sort of step missed our check against measurements. Against 4 measured apparent activation energies, of silanes with silica's OH and of water with Al–CH₃, with zero-point terms added, r²SCAN+rVV10 was off by 0.27 eV on average (31% of their mean size), and too low in 2. On the same structures the error was 0.26 eV (30%) in HSE06-D3(BJ), 0.28 eV (33%) in rev-vdW-DF2, 0.48 eV (56%) in RPBE. Of 5 differences over 0.3 eV between those cases, r²SCAN+rVV10 had the right sign in 3, and was off by 0.45 eV (55%) on average. One reference was measured in supercritical CO₂, and one is our slope through two measured rates. No barrier of a metal precursor, or on a nitride, was checked. As a rough test of energies, one molecule's ligand exchanges in r²SCAN+rVV10 released this share of a whole cycle's measured heat, which includes the film's condensation: 72% for Al₂O₃. These checks, and any counts of repeated searches, are from calculations in our DFT code, another code. On our DFT code's structures for 81 cases, VASP's barriers and energies differed from that code's by a mean 0.016 eV in r²SCAN+rVV10 (1.4% of their mean size), by 0.009 eV or less in HSE06-D3(BJ) and RPBE (under 1%), and by 0.031 eV in rev-vdW-DF2 (3%). In the 38 quickest of 64 cases that were repeated whole, r²SCAN+rVV10's values differed by a median 0.013 eV (1%). But three of those searches ended with another path or site, and had values up to fourfold, or 1.5 eV, apart. RPBE has no dispersion term, so can put a state that dispersion binds, as it does a large adsorbed molecule, far too high. The methods' agreement is therefore also counted without it. A value “on a cluster” is a hybrid's on the slab, corrected to the named method on a cluster that is cut from it, and so isn't independent of that hybrid's."}], "members": [{"member": "amorphous InGaZnO₄ with 6.9 OH per nm²", "note": "It lies at whichever site of one amorphous patch its own search chose, so a difference from another member can be that of their sites.", "r²SCAN+rVV10": 1.2, "HSE06-D3(BJ)": 1.07, "rev-vdW-DF2": 1.05, "RPBE": 0.67}, {"member": "hydroxylated α-Al₂O₃(0001), with 15.3 bridging OH per nm²", "note": "Its own record lists a doubt. Its largest rise ends at a product far above its lowest.", "r²SCAN+rVV10": 0.8, "HSE06-D3(BJ)": 0.68, "rev-vdW-DF2": 0.81, "RPBE": 0.33}, {"member": "α-cristobalite SiO₂(101) with 4.9 single silanols per nm²", "r²SCAN+rVV10": 0.85, "HSE06-D3(BJ)": 0.69, "rev-vdW-DF2": 0.69, "RPBE": 0.35, "ωB97M-V on a cluster": 0.78}, {"member": "β-Si₃N₄(0001) with 6.0 NH₂ and 6.0 NH per nm²", "r²SCAN+rVV10": 1.12, "HSE06-D3(BJ)": 0.88, "rev-vdW-DF2": 0.92, "RPBE": 0.66, "ωB97M-V on a cluster": 0.94}], "agreement": {"margin": 0.03, "all methods but RPBE and ωB97M-V on a cluster": {"on_each_member's_sign": {"agree": 4, "disagree": 0}, "on_each_pair's_order": {"agree": 5, "disagree": 1}}, "all methods": {"on_each_member's_sign": {"agree": 4, "disagree": 0}, "on_each_pair's_order": {"agree": 4, "disagree": 1, "too_close_to_tell": 1}}, "HSE06-D3(BJ) against r²SCAN+rVV10": {"on_each_member's_sign": {"agree": 4, "disagree": 0}, "on_each_pair's_order": {"agree": 5, "disagree": 0, "too_close_to_tell": 1}, "mean_difference": -0.163, "mean_absolute_difference_as_percent_of_the_mean_size": 16.4, "mean_absolute_difference_in_changes_between_members_as_percent_of_their_mean_size": 26.5}, "rev-vdW-DF2 against r²SCAN+rVV10": {"on_each_member's_sign": {"agree": 4, "disagree": 0}, "on_each_pair's_order": {"agree": 5, "disagree": 1}, "mean_difference": -0.125, "mean_absolute_difference_as_percent_of_the_mean_size": 13.1, "mean_absolute_difference_in_changes_between_members_as_percent_of_their_mean_size": 43.5}, "RPBE against r²SCAN+rVV10": {"on_each_member's_sign": {"agree": 4, "disagree": 0}, "on_each_pair's_order": {"agree": 4, "disagree": 0, "too_close_to_tell": 2}, "mean_difference": -0.49, "mean_absolute_difference_as_percent_of_the_mean_size": 49.4, "mean_absolute_difference_in_changes_between_members_as_percent_of_their_mean_size": 16.3}, "ωB97M-V on a cluster against r²SCAN+rVV10": {"on_each_member's_sign": {"agree": 2, "disagree": 0}, "on_each_pair's_order": {"agree": 1, "disagree": 0}, "mean_difference": -0.125, "mean_absolute_difference_as_percent_of_the_mean_size": 12.7, "mean_absolute_difference_in_changes_between_members_as_percent_of_their_mean_size": 40.7}}}, {"quantity": "the saddle's energy from the gas, in eV", "methods_and_checks": [{"for": ["amorphous InGaZnO₄ with 6.9 OH per nm²", "hydroxylated α-Al₂O₃(0001), with 15.3 bridging OH per nm²"], "about": "Plane-wave PAW DFT on slabs in VASP 6.6.1, with no zero-point terms. A learned potential proposed the structures, r²SCAN+rVV10 converged them, and any other method is a single point on those. This sort of step missed our check against measurements. Against 4 measured apparent activation energies, of silanes with silica's OH and of water with Al–CH₃, with zero-point terms added, r²SCAN+rVV10 was off by 0.27 eV on average (31% of their mean size), and too low in 2. On the same structures the error was 0.26 eV (30%) in HSE06-D3(BJ), 0.28 eV (33%) in rev-vdW-DF2, 0.48 eV (56%) in RPBE. Of 5 differences over 0.3 eV between those cases, r²SCAN+rVV10 had the right sign in 3, and was off by 0.45 eV (55%) on average. One reference was measured in supercritical CO₂, and one is our slope through two measured rates. No barrier of a metal precursor, or on a nitride, was checked. As a rough test of energies, one molecule's ligand exchanges in r²SCAN+rVV10 released this share of a whole cycle's measured heat, which includes the film's condensation: 72% for Al₂O₃. These checks, and any counts of repeated searches, are from calculations in our DFT code, another code. On our DFT code's structures for 81 cases, VASP's barriers and energies differed from that code's by a mean 0.016 eV in r²SCAN+rVV10 (1.4% of their mean size), by 0.009 eV or less in HSE06-D3(BJ) and RPBE (under 1%), and by 0.031 eV in rev-vdW-DF2 (3%). In the 38 quickest of 64 cases that were repeated whole, r²SCAN+rVV10's values differed by a median 0.013 eV (1%). But three of those searches ended with another path or site, and had values up to fourfold, or 1.5 eV, apart. RPBE has no dispersion term, so can put a state that dispersion binds, as it does a large adsorbed molecule, far too high. The methods' agreement is therefore also counted without it."}, {"for": ["α-cristobalite SiO₂(101) with 4.9 single silanols per nm²", "β-Si₃N₄(0001) with 6.0 NH₂ and 6.0 NH per nm²"], "about": "Plane-wave PAW DFT on slabs in VASP 6.6.1, with no zero-point terms. A learned potential proposed the structures, r²SCAN+rVV10 converged them, and any other method is a single point on those. This sort of step missed our check against measurements. Against 4 measured apparent activation energies, of silanes with silica's OH and of water with Al–CH₃, with zero-point terms added, r²SCAN+rVV10 was off by 0.27 eV on average (31% of their mean size), and too low in 2. On the same structures the error was 0.26 eV (30%) in HSE06-D3(BJ), 0.28 eV (33%) in rev-vdW-DF2, 0.48 eV (56%) in RPBE. Of 5 differences over 0.3 eV between those cases, r²SCAN+rVV10 had the right sign in 3, and was off by 0.45 eV (55%) on average. One reference was measured in supercritical CO₂, and one is our slope through two measured rates. No barrier of a metal precursor, or on a nitride, was checked. As a rough test of energies, one molecule's ligand exchanges in r²SCAN+rVV10 released this share of a whole cycle's measured heat, which includes the film's condensation: 72% for Al₂O₃. These checks, and any counts of repeated searches, are from calculations in our DFT code, another code. On our DFT code's structures for 81 cases, VASP's barriers and energies differed from that code's by a mean 0.016 eV in r²SCAN+rVV10 (1.4% of their mean size), by 0.009 eV or less in HSE06-D3(BJ) and RPBE (under 1%), and by 0.031 eV in rev-vdW-DF2 (3%). In the 38 quickest of 64 cases that were repeated whole, r²SCAN+rVV10's values differed by a median 0.013 eV (1%). But three of those searches ended with another path or site, and had values up to fourfold, or 1.5 eV, apart. RPBE has no dispersion term, so can put a state that dispersion binds, as it does a large adsorbed molecule, far too high. The methods' agreement is therefore also counted without it. A value “on a cluster” is a hybrid's on the slab, corrected to the named method on a cluster that is cut from it, and so isn't independent of that hybrid's."}], "members": [{"member": "amorphous InGaZnO₄ with 6.9 OH per nm²", "note": "It lies at whichever site of one amorphous patch its own search chose, so a difference from another member can be that of their sites.", "r²SCAN+rVV10": -2.64, "HSE06-D3(BJ)": -2.32, "rev-vdW-DF2": -2.14, "RPBE": 0.24}, {"member": "hydroxylated α-Al₂O₃(0001), with 15.3 bridging OH per nm²", "note": "Its own record lists a doubt. Its largest rise ends at a product far above its lowest.", "r²SCAN+rVV10": -1.79, "HSE06-D3(BJ)": -1.73, "rev-vdW-DF2": -1.65, "RPBE": 0.3}, {"member": "α-cristobalite SiO₂(101) with 4.9 single silanols per nm²", "r²SCAN+rVV10": -1.35, "HSE06-D3(BJ)": -1.17, "rev-vdW-DF2": -1.1, "RPBE": 0.35, "ωB97M-V on a cluster": -1.21}, {"member": "β-Si₃N₄(0001) with 6.0 NH₂ and 6.0 NH per nm²", "r²SCAN+rVV10": -1.02, "HSE06-D3(BJ)": -0.96, "rev-vdW-DF2": -0.84, "RPBE": 0.66, "ωB97M-V on a cluster": -0.9}], "agreement": {"margin": 0.03, "all methods but RPBE and ωB97M-V on a cluster": {"on_each_member's_sign": {"agree": 4, "disagree": 0}, "on_each_pair's_order": {"agree": 6, "disagree": 0}}, "all methods": {"on_each_member's_sign": {"agree": 0, "disagree": 4}, "on_each_pair's_order": {"agree": 6, "disagree": 0}}, "HSE06-D3(BJ) against r²SCAN+rVV10": {"on_each_member's_sign": {"agree": 4, "disagree": 0}, "on_each_pair's_order": {"agree": 6, "disagree": 0}, "mean_difference": 0.155, "mean_absolute_difference_as_percent_of_the_mean_size": 9.1, "mean_absolute_difference_in_changes_between_members_as_percent_of_their_mean_size": 17.0}, "rev-vdW-DF2 against r²SCAN+rVV10": {"on_each_member's_sign": {"agree": 4, "disagree": 0}, "on_each_pair's_order": {"agree": 6, "disagree": 0}, "mean_difference": 0.268, "mean_absolute_difference_as_percent_of_the_mean_size": 15.7, "mean_absolute_difference_in_changes_between_members_as_percent_of_their_mean_size": 21.7}, "RPBE against r²SCAN+rVV10": {"on_each_member's_sign": {"agree": 0, "disagree": 4}, "on_each_pair's_order": {"agree": 6, "disagree": 0}, "mean_difference": 2.09, "mean_absolute_difference_as_percent_of_the_mean_size": 122.8, "mean_absolute_difference_in_changes_between_members_as_percent_of_their_mean_size": 75.3}, "ωB97M-V on a cluster against r²SCAN+rVV10": {"on_each_member's_sign": {"agree": 2, "disagree": 0}, "on_each_pair's_order": {"agree": 1, "disagree": 0}, "mean_difference": 0.13, "mean_absolute_difference_as_percent_of_the_mean_size": 11.0, "mean_absolute_difference_in_changes_between_members_as_percent_of_their_mean_size": 6.1}}}, {"quantity": "the adsorption energy, in eV", "methods_and_checks": [{"for": ["amorphous InGaZnO₄ with 6.9 OH per nm²", "hydroxylated α-Al₂O₃(0001), with 15.3 bridging OH per nm²"], "about": "Plane-wave PAW DFT on slabs in VASP 6.6.1, with no zero-point terms. A learned potential proposed the structures, r²SCAN+rVV10 converged them, and any other method is a single point on those. This sort of step missed our check against measurements. Against 4 measured apparent activation energies, of silanes with silica's OH and of water with Al–CH₃, with zero-point terms added, r²SCAN+rVV10 was off by 0.27 eV on average (31% of their mean size), and too low in 2. On the same structures the error was 0.26 eV (30%) in HSE06-D3(BJ), 0.28 eV (33%) in rev-vdW-DF2, 0.48 eV (56%) in RPBE. Of 5 differences over 0.3 eV between those cases, r²SCAN+rVV10 had the right sign in 3, and was off by 0.45 eV (55%) on average. One reference was measured in supercritical CO₂, and one is our slope through two measured rates. No barrier of a metal precursor, or on a nitride, was checked. As a rough test of energies, one molecule's ligand exchanges in r²SCAN+rVV10 released this share of a whole cycle's measured heat, which includes the film's condensation: 72% for Al₂O₃. These checks, and any counts of repeated searches, are from calculations in our DFT code, another code. On our DFT code's structures for 81 cases, VASP's barriers and energies differed from that code's by a mean 0.016 eV in r²SCAN+rVV10 (1.4% of their mean size), by 0.009 eV or less in HSE06-D3(BJ) and RPBE (under 1%), and by 0.031 eV in rev-vdW-DF2 (3%). In the 38 quickest of 64 cases that were repeated whole, r²SCAN+rVV10's values differed by a median 0.013 eV (1%). But three of those searches ended with another path or site, and had values up to fourfold, or 1.5 eV, apart. RPBE has no dispersion term, so can put a state that dispersion binds, as it does a large adsorbed molecule, far too high. The methods' agreement is therefore also counted without it."}, {"for": ["α-cristobalite SiO₂(101) with 4.9 single silanols per nm²", "β-Si₃N₄(0001) with 6.0 NH₂ and 6.0 NH per nm²"], "about": "Plane-wave PAW DFT on slabs in VASP 6.6.1, with no zero-point terms. A learned potential proposed the structures, r²SCAN+rVV10 converged them, and any other method is a single point on those. This sort of step missed our check against measurements. Against 4 measured apparent activation energies, of silanes with silica's OH and of water with Al–CH₃, with zero-point terms added, r²SCAN+rVV10 was off by 0.27 eV on average (31% of their mean size), and too low in 2. On the same structures the error was 0.26 eV (30%) in HSE06-D3(BJ), 0.28 eV (33%) in rev-vdW-DF2, 0.48 eV (56%) in RPBE. Of 5 differences over 0.3 eV between those cases, r²SCAN+rVV10 had the right sign in 3, and was off by 0.45 eV (55%) on average. One reference was measured in supercritical CO₂, and one is our slope through two measured rates. No barrier of a metal precursor, or on a nitride, was checked. As a rough test of energies, one molecule's ligand exchanges in r²SCAN+rVV10 released this share of a whole cycle's measured heat, which includes the film's condensation: 72% for Al₂O₃. These checks, and any counts of repeated searches, are from calculations in our DFT code, another code. On our DFT code's structures for 81 cases, VASP's barriers and energies differed from that code's by a mean 0.016 eV in r²SCAN+rVV10 (1.4% of their mean size), by 0.009 eV or less in HSE06-D3(BJ) and RPBE (under 1%), and by 0.031 eV in rev-vdW-DF2 (3%). In the 38 quickest of 64 cases that were repeated whole, r²SCAN+rVV10's values differed by a median 0.013 eV (1%). But three of those searches ended with another path or site, and had values up to fourfold, or 1.5 eV, apart. RPBE has no dispersion term, so can put a state that dispersion binds, as it does a large adsorbed molecule, far too high. The methods' agreement is therefore also counted without it. A value “on a cluster” is a hybrid's on the slab, corrected to the named method on a cluster that is cut from it, and so isn't independent of that hybrid's."}], "members": [{"member": "amorphous InGaZnO₄ with 6.9 OH per nm²", "note": "It lies at whichever site of one amorphous patch its own search chose, so a difference from another member can be that of their sites.", "r²SCAN+rVV10": -3.14, "HSE06-D3(BJ)": -2.88, "rev-vdW-DF2": -2.59, "RPBE": -0.43}, {"member": "hydroxylated α-Al₂O₃(0001), with 15.3 bridging OH per nm²", "note": "Its own record lists a doubt. Its largest rise ends at a product far above its lowest.", "r²SCAN+rVV10": -2.1, "HSE06-D3(BJ)": -2.07, "rev-vdW-DF2": -1.88, "RPBE": -0.02}, {"member": "α-cristobalite SiO₂(101) with 4.9 single silanols per nm²", "r²SCAN+rVV10": -1.75, "HSE06-D3(BJ)": -1.59, "rev-vdW-DF2": -1.46, "RPBE": 0.07, "ωB97M-V on a cluster": -1.71}, {"member": "β-Si₃N₄(0001) with 6.0 NH₂ and 6.0 NH per nm²", "r²SCAN+rVV10": -1.7, "HSE06-D3(BJ)": -1.62, "rev-vdW-DF2": -1.43, "RPBE": 0.08, "ωB97M-V on a cluster": -1.65}], "agreement": {"margin": 0.03, "all methods but RPBE and ωB97M-V on a cluster": {"on_each_member's_sign": {"agree": 4, "disagree": 0}, "on_each_pair's_order": {"agree": 5, "disagree": 0, "too_close_to_tell": 1}}, "all methods": {"on_each_member's_sign": {"agree": 1, "disagree": 2, "too_close_to_tell": 1}, "on_each_pair's_order": {"agree": 5, "disagree": 0, "too_close_to_tell": 1}}, "HSE06-D3(BJ) against r²SCAN+rVV10": {"on_each_member's_sign": {"agree": 4, "disagree": 0}, "on_each_pair's_order": {"agree": 5, "disagree": 0, "too_close_to_tell": 1}, "mean_difference": 0.133, "mean_absolute_difference_as_percent_of_the_mean_size": 6.1, "mean_absolute_difference_in_changes_between_members_as_percent_of_their_mean_size": 16.5}, "rev-vdW-DF2 against r²SCAN+rVV10": {"on_each_member's_sign": {"agree": 4, "disagree": 0}, "on_each_pair's_order": {"agree": 5, "disagree": 0, "too_close_to_tell": 1}, "mean_difference": 0.333, "mean_absolute_difference_as_percent_of_the_mean_size": 15.3, "mean_absolute_difference_in_changes_between_members_as_percent_of_their_mean_size": 21.6}, "RPBE against r²SCAN+rVV10": {"on_each_member's_sign": {"agree": 1, "disagree": 2, "too_close_to_tell": 1}, "on_each_pair's_order": {"agree": 5, "disagree": 0, "too_close_to_tell": 1}, "mean_difference": 2.1, "mean_absolute_difference_as_percent_of_the_mean_size": 96.5, "mean_absolute_difference_in_changes_between_members_as_percent_of_their_mean_size": 65.3}, "ωB97M-V on a cluster against r²SCAN+rVV10": {"on_each_member's_sign": {"agree": 2, "disagree": 0}, "on_each_pair's_order": {"agree": 1, "disagree": 0}, "mean_difference": 0.045, "mean_absolute_difference_as_percent_of_the_mean_size": 2.6, "mean_absolute_difference_in_changes_between_members_as_percent_of_their_mean_size": 20.0}}}, {"quantity": "the reaction energy, in eV", "methods_and_checks": [{"for": ["amorphous InGaZnO₄ with 6.9 OH per nm²", "hydroxylated α-Al₂O₃(0001), with 15.3 bridging OH per nm²"], "about": "Plane-wave PAW DFT on slabs in VASP 6.6.1, with no zero-point terms. A learned potential proposed the structures, r²SCAN+rVV10 converged them, and any other method is a single point on those. This sort of step missed our check against measurements. Against 4 measured apparent activation energies, of silanes with silica's OH and of water with Al–CH₃, with zero-point terms added, r²SCAN+rVV10 was off by 0.27 eV on average (31% of their mean size), and too low in 2. On the same structures the error was 0.26 eV (30%) in HSE06-D3(BJ), 0.28 eV (33%) in rev-vdW-DF2, 0.48 eV (56%) in RPBE. Of 5 differences over 0.3 eV between those cases, r²SCAN+rVV10 had the right sign in 3, and was off by 0.45 eV (55%) on average. One reference was measured in supercritical CO₂, and one is our slope through two measured rates. No barrier of a metal precursor, or on a nitride, was checked. As a rough test of energies, one molecule's ligand exchanges in r²SCAN+rVV10 released this share of a whole cycle's measured heat, which includes the film's condensation: 72% for Al₂O₃. These checks, and any counts of repeated searches, are from calculations in our DFT code, another code. On our DFT code's structures for 81 cases, VASP's barriers and energies differed from that code's by a mean 0.016 eV in r²SCAN+rVV10 (1.4% of their mean size), by 0.009 eV or less in HSE06-D3(BJ) and RPBE (under 1%), and by 0.031 eV in rev-vdW-DF2 (3%). In the 38 quickest of 64 cases that were repeated whole, r²SCAN+rVV10's values differed by a median 0.013 eV (1%). But three of those searches ended with another path or site, and had values up to fourfold, or 1.5 eV, apart. RPBE has no dispersion term, so can put a state that dispersion binds, as it does a large adsorbed molecule, far too high. The methods' agreement is therefore also counted without it."}, {"for": ["α-cristobalite SiO₂(101) with 4.9 single silanols per nm²", "β-Si₃N₄(0001) with 6.0 NH₂ and 6.0 NH per nm²"], "about": "Plane-wave PAW DFT on slabs in VASP 6.6.1, with no zero-point terms. A learned potential proposed the structures, r²SCAN+rVV10 converged them, and any other method is a single point on those. This sort of step missed our check against measurements. Against 4 measured apparent activation energies, of silanes with silica's OH and of water with Al–CH₃, with zero-point terms added, r²SCAN+rVV10 was off by 0.27 eV on average (31% of their mean size), and too low in 2. On the same structures the error was 0.26 eV (30%) in HSE06-D3(BJ), 0.28 eV (33%) in rev-vdW-DF2, 0.48 eV (56%) in RPBE. Of 5 differences over 0.3 eV between those cases, r²SCAN+rVV10 had the right sign in 3, and was off by 0.45 eV (55%) on average. One reference was measured in supercritical CO₂, and one is our slope through two measured rates. No barrier of a metal precursor, or on a nitride, was checked. As a rough test of energies, one molecule's ligand exchanges in r²SCAN+rVV10 released this share of a whole cycle's measured heat, which includes the film's condensation: 72% for Al₂O₃. These checks, and any counts of repeated searches, are from calculations in our DFT code, another code. On our DFT code's structures for 81 cases, VASP's barriers and energies differed from that code's by a mean 0.016 eV in r²SCAN+rVV10 (1.4% of their mean size), by 0.009 eV or less in HSE06-D3(BJ) and RPBE (under 1%), and by 0.031 eV in rev-vdW-DF2 (3%). In the 38 quickest of 64 cases that were repeated whole, r²SCAN+rVV10's values differed by a median 0.013 eV (1%). But three of those searches ended with another path or site, and had values up to fourfold, or 1.5 eV, apart. RPBE has no dispersion term, so can put a state that dispersion binds, as it does a large adsorbed molecule, far too high. The methods' agreement is therefore also counted without it. A value “on a cluster” is a hybrid's on the slab, corrected to the named method on a cluster that is cut from it, and so isn't independent of that hybrid's."}], "members": [{"member": "amorphous InGaZnO₄ with 6.9 OH per nm²", "note": "It lies at whichever site of one amorphous patch its own search chose, so a difference from another member can be that of their sites.", "r²SCAN+rVV10": -2.14, "HSE06-D3(BJ)": -2.06, "rev-vdW-DF2": -1.77, "RPBE": -0.42}, {"member": "hydroxylated α-Al₂O₃(0001), with 15.3 bridging OH per nm²", "note": "Its own record lists a doubt. Its largest rise ends at a product far above its lowest.", "r²SCAN+rVV10": -1.97, "HSE06-D3(BJ)": -2.03, "rev-vdW-DF2": -1.69, "RPBE": -0.32}, {"member": "α-cristobalite SiO₂(101) with 4.9 single silanols per nm²", "r²SCAN+rVV10": -1.22, "HSE06-D3(BJ)": -1.2, "rev-vdW-DF2": -1.02, "RPBE": -0.16}, {"member": "β-Si₃N₄(0001) with 6.0 NH₂ and 6.0 NH per nm²", "note": "In rev-vdW-DF2 and RPBE another of its products lies lower.", "r²SCAN+rVV10": -0.72, "HSE06-D3(BJ)": -0.74, "rev-vdW-DF2": -0.45, "RPBE": 0.88}], "agreement": {"margin": 0.03, "all methods but RPBE": {"on_each_member's_sign": {"agree": 4, "disagree": 0}, "on_each_pair's_order": {"agree": 5, "disagree": 0, "too_close_to_tell": 1}}, "all methods": {"on_each_member's_sign": {"agree": 3, "disagree": 1}, "on_each_pair's_order": {"agree": 5, "disagree": 0, "too_close_to_tell": 1}}, "HSE06-D3(BJ) against r²SCAN+rVV10": {"on_each_member's_sign": {"agree": 4, "disagree": 0}, "on_each_pair's_order": {"agree": 5, "disagree": 0, "too_close_to_tell": 1}, "mean_difference": 0.005, "mean_absolute_difference_as_percent_of_the_mean_size": 3.0, "mean_absolute_difference_in_changes_between_members_as_percent_of_their_mean_size": 9.2}, "rev-vdW-DF2 against r²SCAN+rVV10": {"on_each_member's_sign": {"agree": 4, "disagree": 0}, "on_each_pair's_order": {"agree": 6, "disagree": 0}, "mean_difference": 0.28, "mean_absolute_difference_as_percent_of_the_mean_size": 18.5, "mean_absolute_difference_in_changes_between_members_as_percent_of_their_mean_size": 10.4}, "RPBE against r²SCAN+rVV10": {"on_each_member's_sign": {"agree": 3, "disagree": 1}, "on_each_pair's_order": {"agree": 6, "disagree": 0}, "mean_difference": 1.51, "mean_absolute_difference_as_percent_of_the_mean_size": 99.7, "mean_absolute_difference_in_changes_between_members_as_percent_of_their_mean_size": 40.5}}}]}